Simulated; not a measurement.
{"formula": "GdCu3Fe4O12", "space_group": "Im-3", "property": "electronic permittivity and Born charges", "method": {"name": "HSE06 perturbation theory, with the ions held, on the structure from r²SCAN+U (U = 2.5 eV on Fe), in its magnetic order and averaged over that order's domains", "program": "dft", "known_error": "In our tests of HSE06 on 15 magnetic insulators, beside four in which it gave no value or didn't finish, the electronic permittivity was typically 6% from the measured one, and no crystal's mean error was much over 10%, except in two compounds of Eu, whose values were 20 and 51% too high."}, "notes": ["The indices and the reflectance, at normal incidence, hold well below the gap and above the vibrations, and the polarisability is by Clausius and Mossotti's relation.", "Tensors have x along a and y in the plane of a and b, and a Born tensor is that of the atom at its site's listed position, with a row for each direction of the field.", "The structure's stability wasn't tested in HSE06.", "The remaining notes are on the crystal's structure and ground state.", "The measured crystal that matches it was made under high pressure, and may be only metastable at normal pressure.", "r²SCAN binds monovalent Cu in oxides too weakly against divalent Cu and the metal, by about 0.1 eV for each Cu atom in our test against measurement. So it makes Cu₂O unstable against CuO and Cu, though the real one is stable.", "In our tests on oxides, the gap in r²SCAN with a U missed measured ones by 0.5 eV on average, and was about as often too wide as too narrow.", "r²SCAN+U can choose the wrong magnetic order, or give one to a crystal that really has none."], "caution": "Some of these results are doubtful; see the notes after them.", "structure": {"cell": {"a": 7.379}, "sites": [["Gd", "2a", 0, 0, 0], ["Cu", "6b", 0, 0.5, 0.5], ["Fe", "8c", 0.25, 0.25, 0.25], ["O", "24g", 0, 0.1654, 0.3096]], "relaxed_in": "r²SCAN+U (U = 2.5 eV on Fe)", "starting_structure": "a measured one from the Crystallography Open Database"}, "values": {"electronic_permittivity": 7.74, "refractive_index": 2.78, "principal_refractive_indices": [2.782, 2.782, 2.782], "birefringence": 0.0, "reflectance_below_the_gap": 0.222, "electronic_polarisability_Å3_per_formula_unit": 33.2, "electronic_permittivity_tensor": [[7.74, 0, 0], [0, 7.74, 0], [0, 0, 7.74]], "born_charges_e": [{"site": "Gd", "mean": 4.36}, {"site": "Cu", "mean": 2.27, "tensor": [[3.64, 0, 0], [0, 1.37, 0], [0, 0, 1.79]]}, {"site": "Fe", "mean": 4.49, "tensor": [[4.49, -0.89, 0.34], [0.34, 4.49, -0.89], [-0.89, 0.34, 4.49]]}, {"site": "O", "mean": -2.43, "tensor": [[-3.06, 0, 0], [0, -1.78, 0.72], [0, 0.93, -2.44]]}]}, "ground_state": {"method": "r²SCAN+U", "program": "dft", "energy_above_hull_meV_per_atom": 13, "magnetic_order": "antiferromagnetic"}, "notes_on_the_results": {"notes": ["Where the gap without exact exchange is narrow or closed, as it is here, HSE06's electronic permittivity can be far off."]}, "run_times": {"this_property": ["HSE06 single point (40 atoms, 3×3×3 k-mesh, spin-polarised): 70 s on 16 vCPUs (AMD EPYC).", "HSE06 DFPT permittivity and Born charges with their ground state (40 atoms, 3×3×3 k-mesh, further k-points of its own for the field's response, spin-polarised): 8.1 min on 32 vCPUs (AMD EPYC).", "Together these used 4.6 vCPU-hours."]}}